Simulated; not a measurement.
{"formula": "Zn2As2O7", "space_group": "C2/c", "property": "phonon spectrum", "method": {"name": "harmonic phonons by finite displacements in r²SCAN", "program": "The DFT code for the forces and phonopy 4.13 for the interpolation, with our own scripts for the force constants and sums", "known_error": "In our tests of r²SCAN on insulators without moments, the highest optical frequency at Γ, without any longitudinal shift, was typically 1.3% from the measured one (91 crystals) and the entropy at 298 K 1.2% (62), with nine in ten within about 6 and 4%, but one soft polar mode was 30% too low."}, "notes": ["The force constants are from frozen waves at 6 distinct wavevectors, on a superlattice that is at least 10 Å across.", "The LO–TO splitting is from Born charges and ε∞ found by perturbation theory with r²SCAN.", "The optical frequencies at Γ are without the shift of the longitudinal modes.", "The sums over the modes are given whether or not the crystal survives to each temperature, and leave out anharmonicity and thermal expansion.", "An instability between the calculated wavevectors could be missed, as could a weak one to a uniform strain.", "The Debye temperature is that of a Debye spectrum with the same mean frequency, and can lie far from the usual one, which rests on the sound waves.", "The dispersion's lines are in the reciprocal axes of the conventional cell, and run from Γ up to the wave that doubles the primitive cell. A point with * is interpolated, which is least sure for the lowest branches, and can make a real mode imaginary. At ζ = 0 the longitudinal modes have their shift for that direction.", "Wavevectors q are in the reciprocal axes of the conventional cell. After ≡ comes the shortest equivalent one.", "The remaining notes are on the crystal's structure and ground state.", "A crystal with this formula and space group has been made, but this one began from another, predicted structure, and needn't have the same arrangement of atoms.", "The gap in r²SCAN is typically 20 to 30% too narrow, by our tests."], "values": {"has_imaginary_modes": false, "highest_frequency_cm-1": 964, "optical_frequencies_at_gamma_cm-1": [79, 79, 95, 95, 100, 112, 115, 117, 123, 123, 140, 143, 152, 157, 164, 171, 177, 184, 207, 209, 220, 230, 242, 261, 271, 274, 280, 285, 292, 299, 302, 316, 345, 352, 357, 364, 373, 375, 379, 383, 393, 408, 428, 464, 466, 470, 498, 507, 522, 770, 785, 801, 810, 830, 845, 874, 882, 883, 905, 911, 912, 913, 954], "highest_longitudinal_frequency_at_gamma_cm-1": 964, "frequencies_at_zone_boundary_cm-1": {"q = (0, 0, 1/2)": [49, 49, 59, 59, 93, 93, 96, 96, 104, 104, 121, 121, 131, 131, 145, 145, 159, 159, 175, 175, 192, 192, 235, 235, 255, 255, 261, 261, 278, 278, 292, 292, 305, 305, 334, 334, 360, 360, 368, 368, 378, 378, 384, 384, 422, 422, 464, 464, 481, 481, 519, 519, 776, 776, 830, 830, 840, 840, 878, 878, 901, 901, 912, 912, 951, 951], "q = (1/2, 1/2, 0)": [51, 59, 74, 88, 89, 98, 101, 104, 108, 116, 117, 119, 122, 138, 155, 155, 159, 170, 171, 183, 190, 198, 221, 229, 229, 236, 252, 255, 260, 275, 301, 309, 314, 318, 323, 335, 335, 350, 353, 372, 383, 384, 394, 405, 431, 445, 460, 464, 492, 494, 511, 519, 776, 788, 795, 836, 852, 858, 861, 877, 902, 902, 908, 920, 933, 953], "q = (1/2, 1/2, 1/2)": [54, 72, 75, 85, 86, 91, 92, 110, 110, 117, 119, 123, 138, 140, 143, 149, 152, 156, 161, 180, 187, 195, 222, 234, 240, 250, 250, 250, 263, 272, 297, 303, 314, 318, 326, 332, 338, 349, 368, 368, 375, 381, 397, 406, 434, 447, 458, 460, 494, 496, 508, 522, 779, 788, 793, 819, 846, 865, 870, 873, 903, 903, 911, 921, 937, 948], "q = (1, 0, 0) ≡ (0, 1, 0)": [67, 70, 81, 85, 91, 100, 105, 109, 110, 115, 115, 128, 129, 140, 144, 147, 151, 164, 165, 178, 182, 192, 213, 226, 235, 237, 262, 272, 276, 276, 288, 295, 301, 303, 330, 333, 334, 345, 366, 368, 378, 388, 396, 403, 426, 432, 449, 453, 475, 505, 515, 522, 777, 784, 807, 817, 831, 858, 872, 881, 897, 903, 904, 927, 928, 951], "q = (1, 0, 1/2) ≡ (0, 1, 1/2)": [74, 74, 83, 83, 88, 88, 110, 110, 117, 117, 122, 122, 139, 139, 144, 144, 158, 158, 175, 175, 180, 180, 222, 222, 240, 240, 257, 257, 280, 280, 295, 295, 297, 297, 325, 325, 348, 348, 374, 374, 375, 375, 398, 398, 432, 432, 447, 447, 494, 494, 519, 519, 789, 789, 796, 796, 860, 860, 870, 870, 903, 903, 908, 908, 944, 944]}, "dispersion_cm-1": {"(ζ, 0, 0)": {"ζ = 0": [0, 0, 0, 79, 79, 95, 95, 101, 112, 115, 117, 123, 127, 140, 148, 152, 157, 164, 171, 177, 187, 207, 209, 220, 231, 242, 261, 271, 275, 280, 285, 299, 302, 307, 316, 345, 352, 357, 373, 375, 379, 383, 388, 393, 408, 464, 466, 468, 470, 507, 517, 522, 785, 794, 810, 830, 840, 845, 874, 882, 888, 905, 911, 913, 945, 954], "ζ = 1/2*": [46, 62, 80, 81, 91, 97, 101, 102, 104, 105, 111, 127, 134, 135, 145, 149, 155, 159, 172, 177, 183, 191, 230, 234, 236, 246, 253, 255, 267, 277, 292, 303, 315, 319, 320, 329, 350, 355, 358, 371, 373, 387, 394, 403, 433, 444, 455, 465, 492, 492, 515, 520, 775, 794, 797, 829, 844, 862, 871, 883, 905, 905, 913, 914, 935, 941], "ζ = 1": [67, 70, 81, 85, 91, 100, 105, 109, 110, 115, 115, 128, 129, 140, 144, 147, 151, 164, 165, 178, 182, 192, 213, 226, 235, 237, 262, 272, 276, 276, 288, 295, 301, 303, 330, 333, 334, 345, 366, 368, 378, 388, 396, 403, 426, 432, 449, 453, 475, 505, 515, 522, 777, 784, 807, 817, 831, 858, 872, 881, 897, 903, 904, 927, 928, 951]}, "(0, ζ, 0)": {"ζ = 0": [0, 0, 0, 79, 79, 95, 96, 100, 112, 115, 117, 123, 123, 140, 143, 152, 164, 171, 173, 184, 189, 207, 211, 220, 230, 242, 261, 271, 274, 280, 285, 292, 299, 310, 316, 345, 352, 361, 364, 373, 375, 379, 383, 406, 408, 428, 464, 470, 498, 501, 507, 527, 770, 797, 801, 810, 845, 852, 874, 882, 883, 905, 911, 912, 954, 964], "ζ = 1/2*": [40, 62, 63, 77, 84, 88, 109, 110, 115, 121, 121, 124, 131, 139, 145, 148, 148, 160, 174, 176, 185, 204, 210, 228, 240, 245, 264, 266, 270, 281, 286, 289, 306, 311, 319, 334, 335, 358, 365, 375, 377, 380, 381, 404, 416, 432, 456, 475, 482, 510, 511, 519, 773, 793, 801, 820, 827, 864, 864, 880, 893, 904, 908, 918, 942, 959], "ζ = 1": [67, 70, 81, 85, 91, 100, 105, 109, 110, 115, 115, 128, 129, 140, 144, 147, 151, 164, 165, 178, 182, 192, 213, 226, 235, 237, 262, 272, 276, 276, 288, 295, 301, 303, 330, 333, 334, 345, 366, 368, 378, 388, 396, 403, 426, 432, 449, 453, 475, 505, 515, 522, 777, 784, 807, 817, 831, 858, 872, 881, 897, 903, 904, 927, 928, 951]}, "(0, 0, ζ)": {"ζ = 0": [0, 0, 0, 79, 79, 95, 95, 102, 112, 115, 117, 123, 125, 140, 146, 152, 157, 164, 171, 177, 204, 207, 209, 220, 242, 252, 261, 271, 280, 285, 292, 299, 302, 304, 336, 345, 352, 357, 367, 373, 375, 379, 383, 393, 408, 430, 464, 466, 470, 498, 507, 522, 770, 785, 810, 830, 845, 851, 874, 882, 897, 905, 911, 913, 949, 954], "ζ = 1/4*": [26, 30, 55, 71, 75, 92, 99, 102, 105, 114, 118, 120, 129, 139, 148, 151, 153, 167, 167, 181, 190, 201, 216, 241, 244, 251, 260, 271, 279, 282, 291, 294, 303, 307, 335, 339, 355, 361, 367, 370, 376, 380, 381, 389, 414, 428, 464, 465, 473, 491, 513, 522, 771, 781, 817, 833, 840, 848, 875, 881, 898, 904, 911, 912, 950, 953], "ζ = 1/2": [49, 49, 59, 59, 93, 93, 96, 96, 104, 104, 121, 121, 131, 131, 145, 145, 159, 159, 175, 175, 192, 192, 235, 235, 255, 255, 261, 261, 278, 278, 292, 292, 305, 305, 334, 334, 360, 360, 368, 368, 378, 378, 384, 384, 422, 422, 464, 464, 481, 481, 519, 519, 776, 776, 830, 830, 840, 840, 878, 878, 901, 901, 912, 912, 951, 951]}}, "density_of_states": {"bin_width_cm-1": 50, "percent_of_modes": [1, 9, 14, 9, 6, 8, 9, 9, 4, 5, 4, 0, 0, 0, 0, 4, 3, 6, 7, 1]}, "mean_frequency_cm-1": 387, "mean_frequency_by_element_cm-1": {"Zn": 178, "As": 329, "O": 463}, "debye_temperature_of_the_mean_frequency_K": 742, "widest_gap_cm-1": 243, "branch_groups": [{"branches": 52, "range_cm-1": [0, 527], "kinetic_energy_percent": {"O": 57, "Zn": 23, "As": 20}}, {"branches": 14, "range_cm-1": [770, 964], "kinetic_energy_percent": {"O": 87, "As": 13}}], "zero_point_energy_meV_per_atom": 71.9, "vibrational_free_energy_meV_per_atom": {"50 K": 72, "100 K": 70, "200 K": 59, "298 K": 42, "600 K": -48, "1000 K": -220}, "vibrational_entropy_J_per_K_mol_atoms": {"50 K": 1.7, "100 K": 5.8, "200 K": 14.0, "298 K": 20.7, "600 K": 35.2, "1000 K": 47.1}, "isochoric_heat_capacity_J_per_K_mol_atoms": {"50 K": 3.6, "100 K": 8.6, "200 K": 15.0, "298 K": 18.4, "600 K": 22.6, "1000 K": 24.0}, "isochoric_specific_heat_at_298_K_J_per_g_K": 0.515, "mean_on_site_force_constant_N_per_m": {"Zn": 158, "As": 769, "O": 278}, "rms_displacement_along_one_axis_at_298_K_Å": {"Zn": 0.093, "As": 0.079, "O": 0.112}, "rms_displacement_along_one_axis_at_0_K_Å": {"Zn": 0.044, "As": 0.036, "O": 0.062}, "rms_displacement_by_axis_at_298_K_Å": {"Zn": {"a": 0.105, "b": 0.079, "c": 0.101}, "As": {"a": 0.084, "b": 0.081, "c": 0.077}, "O": {"a": 0.115, "b": 0.105, "c": 0.118}}}, "structure": {"cell": {"a": 7.063, "b": 8.388, "c": 9.681, "beta": 108.44}, "sites": [["Zn", "8f", 0.0351, 0.1848, 0.4834], ["As", "8f", 0.2084, 0.4969, 0.7042], ["O", "4e", 0, 0.565, 0.25], ["O", "8f", 0.1059, 0.0125, 0.6365], ["O", "8f", 0.172, 0.3409, 0.1022], ["O", "8f", 0.2472, 0.3353, 0.6136]], "relaxed_in": "r²SCAN", "starting_structure": "a calculated one from the Alexandria database"}, "ground_state": {"method": "r²SCAN", "program": "dft", "energy_above_hull_meV_per_atom": 1, "magnetic_order": "none"}, "notes_on_the_results": {"notes": ["The zone's boundary is listed only where a wave doubles the cell. The softest mode there has 40% of its kinetic energy on As, 31% on Zn and 29% on O. O moves furthest."]}, "run_times": {"this_property": ["r²SCAN single point (22 atoms, 64 k-points): 36 s on 4 vCPUs (Intel Xeon).", "r²SCAN single point, 151 runs: from 10 s (22 atoms, 64 k-points) to 70 s (44 atoms, 32 k-points) on 16 vCPUs (Intel Xeon), summing to 60 min.", "r²SCAN DFPT permittivity and Born charges with their ground state (22 atoms, 60 k-points, further k-points of its own for the field's response): 1.9 min on 16 vCPUs (Intel Xeon).", "phonopy, phonon spectrum and thermal properties from given force constants (22 atoms): 23 s on 4 vCPUs (Intel Xeon).", "phonopy, phonon density of states from given force constants (22 atoms): 8 s on 4 vCPUs (Intel Xeon).", "phonopy, phonon dispersion from given force constants (22 atoms): 3 s on 4 vCPUs (Intel Xeon).", "Together these used 16 vCPU-hours."]}}